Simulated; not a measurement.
{"formula": "Y2MoCrSi2C", "space_group": "Cm", "property": "magnetic ground state among collinear orders", "method": {"name": "r²SCAN", "program": "dft", "known_error": "On metals of V to Ni other than oxides and halides in our tests, it told rightly whether a magnet has a net moment or is an antiferromagnet in 82 of 96, made strong magnets' net moments 14% too large on average, and gave moments to 13 of 22 that have no magnetic order. Its competing phases and elements may have used any of our builds. Put on one zero, their energies agreed within 0.13 meV per atom in nine of ten, but about one magnetic run in fifty ended in another state."}, "notes": ["The moments are spins alone, and a site's is that within a sphere whose radius is about 0.4 of its atom's shortest bond.", "A label such as Si1 counts that element's sites, in the structure's order.", "r²SCAN puts the magnetic metals Cr, Fe and Co too low in energy beside many of their compounds, so one that has been made can seem unstable, most of all where that element is among its competing phases.", "Plain r²SCAN's moments in the antiferromagnetic metals that we tested were about right where the measured ones are large, but 1 to 2 μB too high where those are about 2 μB or less. Plain r²SCAN also gives moments, small or large, to many metals that have no magnetic order."], "caution": "Some of these results are doubtful; see the notes after them.", "structure": {"cell": {"a": 10.856, "b": 3.795, "c": 7.067, "beta": 125.76}, "sites": [["Y", "2a", 0, 0, 0], ["Y", "2a", 0.1461, 0, 0.5878], ["Mo", "2a", 0.3676, 0, 0.2135], ["Cr", "2a", 0.7782, 0, 0.3727], ["Si", "2a", 0.4318, 0, 0.6195], ["Si", "2a", 0.7039, 0, 0.962], ["C", "2a", 0.5801, 0, 0.2973]], "relaxed_in": "r²SCAN", "starting_structure": "a calculated one from the Open Quantum Materials Database"}, "values": {"magnetic_order": "antiferromagnetic", "kind_of_order_is_decided_in_this_method": false, "net_moment_μB_per_formula_unit": 0.0, "site_moments_μB": {"Mo": [0.16, -0.16, 0.11, -0.11], "Cr": [1.13, -1.13], "Si1": [0.04, -0.04], "C": [0.07, -0.07]}, "list_of_orders": [{"order": "the ground state's order (spins opposed in none of the Cr–Cr pairs at 3.79 Å, none at 5.75 Å and half at 6.18 Å)", "energy_meV_per_magnetic_atom": -2.2}, {"order": "spins opposed in none of the Cr–Cr pairs at 3.79 Å, none at 5.75 Å and all at 6.18 Å", "energy_meV_per_magnetic_atom": -1.7}, {"order": "parallel spins", "energy_meV_per_magnetic_atom": 0}, {"order": "spins opposed in none of the Cr–Cr pairs at 3.79 Å, all at 5.75 Å and none at 6.18 Å", "energy_meV_per_magnetic_atom": 8.3}, {"order": "spins opposed in all of the Cr–Cr pairs at 3.79 Å, half at 5.75 Å and half at 6.18 Å (0.9 μB on Cr)", "energy_meV_per_magnetic_atom": 24}]}, "ground_state": {"method": "r²SCAN", "program": "dft", "energy_above_hull_meV_per_atom": 23}, "notes_on_the_results": {"notes": ["By their coarse meshes of k-points, the list's energies can be several meV off.", "The magnetic order is undecided, since the lowest states are too close to rank with confidence. One of them has a net moment of 0.7 μB per formula unit, and the values are for another. Spins are parallel out to 5.75 Å, and opposed in half of the Cr–Cr pairs at 6.18 Å and in half at 7.07 Å. The spins form (001) layers 5.7 Å apart, two up and two down.", "This is the lowest state found from 13 collinear starts. The list's distances and energies, per Cr, are from rougher runs with fewer k-points, on the structure relaxed from parallel spins. With the full k-points, and relaxed only where that promised a gain, this state lies 0.9 meV per Cr below parallel spins. Relaxing this order promised next to no gain, so its structure is the one to which the parallel start relaxed. The list leaves out further states, from +10.5 up."]}}